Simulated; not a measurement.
{"material": "amorphous SiO₂/largely crystalline HfO₂ with an oxide layer of 50% La and 50% Zr, at 3.6×10¹⁴ cations/cm²", "family": "thinner and thicker dipole layers between amorphous silica and largely crystalline hafnia", "design": {"dopant": "La", "codopant": "Zr", "share": 50, "cations": 4}, "added_cations_1e14_per_cm2": {"La": 1.81, "Zr": 1.81}, "method": "Learned potentials made this structure. NEP89 quenched the two films, and PET-MAD relaxed them, and then, with every mass set to 25 u, melted the middle of the stack at 5000 K, held it at 3200 K for 4.5 ps, cooled it to 1400 K in 9 ps and then to 100 K, and relaxed it. r²SCAN in our DFT code at 500 eV (PAW, Γ point, dipole correction) then relaxed it for up to 12 steps, towards 0.12 eV/Å. Atoms tagged 0 stayed where the potentials put them, and those tagged 2 moved as one body. The undoped stacks' and crystalline oxides' values were calculated beforehand in our DFT code, with the same PAW files. A threshold shift is the vacuum step of a blank, which is the same stack with a layer of HfO₂, less this stack's. The blank's layer has as many cations as this one. What HSE06 adds to the blank is taken from a blank with eight. No cell was tested for whether bonds still join the silica to the hafnia.", "check_against_measurements": {"summary": "At these doses this method failed its check, on La, Al and Y. With 4 cations their shifts from the blank were 0.165 V off (root mean square), where predicting no shift gives 0.166, and with 12 they were 0.37 V off, against 0.29. From the stack with no layer, which wasn't the check's zero, they were 0.05 and 0.20 V off. At both doses the three came out in the measured order, and differences between them were 0.04 and 0.31 V off, against 0.26 and 0.47 for predicting none. The measured values were interpolated or scaled from other doses. The other elements, and the gap, thickness and energy, are unchecked.", "properties": {}}, "limits": "There is no silicon channel, gate metal or fixed charge, and the layer was put at the interface by hand. The potentials have no explicit long-range electrostatics. PET-MAD's energies favour large dipoles more than r²SCAN's do, so it probably exaggerates differences between layers. The slab's free faces can set its gap. The melt's height is fixed by an assumed volume for each oxide, which the added thickness mostly repeats.", "zero_of_the_shifts": "The blank only adds HfO₂ to HfO₂, which should shift nothing, yet its vacuum step lies 0.21 ± 0.05 V from that of the stack with no layer, for an unknown cause. So the zero of these shifts is unsure by about that much, and those from the blank were mostly more negative than the measured ones.", "cells": 127, "threshold_shift_V": {"mean": -0.257, "standard_error": 0.071}, "added_thickness_angstrom": {"mean": 1.384, "standard_error": 0.023}, "slab_gap_r2SCAN_plus_HSE06_opening_eV": {"mean": 5.043, "standard_error": 0.041}, "energy_per_cation_from_crystalline_oxide_eV": {"mean": -0.177, "standard_error": 0.069}, "single_cells_shifts_V": [-1.19, 0.66, 0.15, -0.38, -0.18, -0.04, 0.43, -1.5, -1.95, -0.15, -0.5, -0.64, -0.86, -1.0, -0.34, -1.24, -1.81, -0.86, -0.43, -1.81, -0.27, -1.4, 1.08, -0.81, -0.26, -0.12, -0.4, 0.39, 0.6, -0.59, -0.08, -0.86, -0.04, -1.71, 0.49, -0.45, 0.52, -0.9, -0.06, -1.53, -1.71, 0.16, -0.64, 1.21, 0.38, -0.46, 0.23, -1.4, 0.13, -0.45, -0.06, 0.81, -0.7, 0.6, -0.96, 0.37, 0.66, -0.07, -0.23, -0.35, 0.23, -2.51, -0.36, -0.89, -0.72, 0.08, 0.01, 0.91, 0.94, 0.34, -0.09, -0.06, 0.04, -0.39, -0.5, 0.56, -0.51, 0.14, -1.0, 1.33, -0.32, 0.25, 1.52, -0.7, 0.32, -1.03, 0.2, -1.38, 1.37, 1.4, -0.37, 0.19, 1.94, -1.64, 0.21, -0.5, -0.35, -1.78, -0.02, 0.34, -0.98, -0.03, 0.45, -0.26, -0.69, 0.11, -1.22, 0.07, 0.15, -0.35, -0.7, -1.35, -0.87, -0.92, 0.55, -0.72, 0.64, 0.51, -0.51, -0.2, -0.09, 0.2, -0.04, -1.28, -0.49, 1.16, -0.52], "report": "Means over 127 cells, each ± its standard error. Learned potentials melted, quenched and relaxed them, and r²SCAN relaxed their middles further.\nLeft out: 1 because the gap was under 0.2 eV.\nThreshold shift from the blank: −0.26 ± 0.07 V. Single cells scatter by 0.80 V, with quartiles of −0.72, −0.26 and +0.22 V.\nThat is a dipole of −0.19 ± 0.05 D for each added cation, counted positive where the hafnia's side is positive.\nFrom the stack with no layer, the shift would be −0.05 ± 0.07 V. At this dose that zero came nearer the measurements, on the three elements that were compared.\nFormal ionic charges on the same atoms, with no electronic screening, would give −0.25 ± 0.34 V from the blank.\nIn 3 of the cells, HSE06 at fixed atoms moves the shift by −0.01 ± 0.02 V. That isn't included.\nMeasured with La alone, in other stacks: −55 mV for each 10¹⁴/cm² (Suarez-Segovia et al., IEEE Electron Device Letters), and −0.35 V from a cap of unknown dose (Sato et al., VLSI Symposium 2008).\nNo measured shift was compared for Zr.\nLa: effective coordination number 5.0, with La–O bonds of 2.41 Å. Of its oxygens, 47% also bind Si and 63% Hf. Its depths have a standard deviation of 1.6 Å.\nZr: effective coordination number 4.9, with Zr–O bonds of 2.06 Å. Of its oxygens, 41% also bind Si and 62% Hf. Its depths have a standard deviation of 1.5 Å.\nAgainst the stack with no layer, Si–O–Si bridges change by −1.7 ± 0.2 a cell, and oxygens on just one Si by +3.5 ± 0.3. Against the blank, whose HfO₂ itself opens about two bridges, they change by −0.2 ± 0.2 and +0.3 ± 0.3.\nCells with an O–O bond: 1.\nThickness added to the stack with no layer: +1.38 ± 0.02 Å. The melt was held 1.42 Å taller, by an assumed 39.1 Å³ for each added cation with its oxygen, so this thickness mostly repeats an input.\nGap of the whole slab: 5.04 ± 0.04 eV, against 5.13 in the blank. It is r²SCAN's mean of 4.03 eV, plus the 1.02 eV that HSE06 adds in 3 of the cells.\nIn r²SCAN the highest filled state lies 94% on O, with 33% in the two unmelted outer layers. In r²SCAN the lowest empty state lies 40% on Hf, 40% on O, 10% on Zr, 7% on La, with 50% in the two unmelted outer layers. A state's shares are as our DFT code divides it among the atoms, and another division would give other shares.\nEnergy to take in a cation from La₂O₃ (space group 164, relaxed in r²SCAN in VASP) and ZrO₂ (space group 14, relaxed in r²SCAN in VASP): −0.18 ± 0.07 eV. It includes what the fast quench leaves in the glass.\nThe blank's layer has as many cations as this one. What HSE06 adds to the blank is taken from a blank with eight. No cell was tested for whether bonds still join the silica to the hafnia.\nr²SCAN's root mean square force on the melted atoms was 0.17 eV/Å before it relaxed them. The largest force left in a cell has a median of 0.10 eV/Å, and is at most 1.48.", "run_times": ["melt and quench of 2 cells with the learned potential PET-MAD, 64 runs (155 atoms): 3,767 to 5,596 s each on 4 vCPUs (AMD EPYC, Intel Xeon).", "r²SCAN relaxation in our DFT code, 128 runs (155 atoms): 109 to 782 s each on 16 vCPUs (AMD EPYC, Intel Xeon).", "HSE06 single point in our DFT code, 3 runs (155 atoms): 532 to 714 s each on 16 vCPUs (AMD EPYC, Intel Xeon)."]}